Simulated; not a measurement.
{"formula": "AlAsO4", "space_group": "P3_121", "property": "point defect", "of": {"defect": "Cl on O's site", "site": ["O", "6c", 0.1178, 0.7138, 0.7866]}, "method": {"name": "r²SCAN supercell at one k-point, searched from several starting structures in PBEsol, relaxed in VASP, given its energies by single points in our DFT code, corrected for its size, and set against HSE06's band edges", "program": "VASP 6.6.1 for the supercells' structures, with our DFT code for their energies, our DFT code for the band edges and the permittivity, and pydefect 0.10.1 for the correction", "known_error": "Twenty donors' levels were 0.15 eV from measured ones on average, but the seven deeper than 0.1 eV were 0.4 off and the worst 1.4; formation energies were 0.5 eV off for Schottky and Frenkel pairs, nearly all in halides, and a like calculation of neutral oxygen vacancies was 0.8 eV off. All those tests but the oxygen vacancies' had VASP's energies for the supercells, and not our DFT code's. The cells weren't relaxed again in our DFT code, which would usually change the energies only slightly. A capture's relaxation and emission peak are more sensitive to that."}, "notes": ["The remaining notes are on the crystal's structure and ground state.", "The gap in r²SCAN is typically 20 to 30% too narrow, by our tests."], "caution": "Some of these results are doubtful; see the notes after them.", "values": {"host_band_gap_eV": 6.28, "stable_charges": [1, -1], "transition_levels": [{"charges": "+1/-1", "above_valence_band_eV": 4.2, "below_conduction_band_eV": 2.08}], "formation_energy_with_fermi_level_at_valence_band_top_eV": {"+1": -1.46, "0": 2.92, "-1": 6.94}, "formation_energy_with_fermi_level_in_mid_gap_eV": 1.68, "growth_for_these_energies": {"favours_the_defect": "most", "chemical_potentials_from_elements_at_0_K_eV": {"Cl": -1.2, "O": -1.57}, "in_equilibrium_with": ["Cl₂ gas at 1000 K and 1 bar", "solid AlAsO₃ from Alexandria"]}, "capture_of_a_carrier": {"charge_before": -1, "captures": "hole", "zero_phonon_line_eV": 4.02, "relaxation_energy_eV": 1.11, "mean_phonon_energy_meV": 64, "huang_rhys_factor": null, "classical_barrier_to_nonradiative_capture_eV": 1.92, "emission_peak_if_radiative_eV": 2.92, "emission_width_at_300_K_eV": 0.68}}, "structure": {"cell": {"a": 5.035, "c": 11.265}, "sites": [["Al", "3a", 0.4576, 0, "1/3"], ["As", "3b", 0.4557, 0, "5/6"], ["O", "6c", 0.1087, 0.7019, 0.2809], ["O", "6c", 0.1178, 0.7138, 0.7866]], "relaxed_in": "r²SCAN", "starting_structure": "a measured one from the Crystallography Open Database"}, "ground_state": {"method": "r²SCAN", "program": "our DFT code", "energy_above_hull_meV_per_atom": 0, "magnetic_order": "none"}, "notes_on_the_results": {"notes": ["Charges from +1 to −1 were calculated, in a supercell of 72 atoms whose images lie 10.1 Å apart. There, at one k-point, VASP relaxed ten defect structures with PBEsol, and then, with r²SCAN, the best at each charge that the defect held. A relaxation stops, often at its first step in the second functional, once it is predicted to gain under 4 meV more in the first or 8 meV in the second, and that gain is counted. One that runs out of steps may have up to 50 meV left. The size correction (after Kumagai and Oba) uses a static permittivity of 4.9 to 5.0 by axis. Of two sites it is on the one that is lowest at a charge of +1, by 0.62 eV in PBEsol. Its other charges were started only there, and on another site its levels may differ.", "Aligned by the mean electrostatic potential, HSE06's valence-band top lies 0.87 eV below r²SCAN's, and its conduction-band bottom 0.40 eV above r²SCAN's, whose gap is 5.01 eV with the supercell's settings. Unless it is said below, a deep level stays put while those edges move, so its depth changes by that edge's shift.", "The formation energies and levels are from single points in our DFT code with r²SCAN, at the same k-point, on the structures that VASP relaxed: the perfect cell's and the defect's at charges of +1, 0 and −1. The elements' energies are our DFT code's too, as the chemical potentials are. The structures, the spins, the orbitals that decide which states count and the relaxation that follows a capture are VASP's. So are r²SCAN's own gap and band edges above, and the energy by which the perfect crystal traps a carrier, which therefore compares only roughly with the energies here.", "The level (+1/−1) takes more than one electron at once (negative U), and there the charge 0 lies 0.18 eV higher.", "At a charge of +1, it has 1 As at 2.09 Å, where O had 1 As at 1.67 Å and 1 Al at 1.75 Å, and lies 0.4 Å off the site, and one Al atom has moved 1.4 Å away from the defect's site. At a charge of −1, it has 1 Al at 2.08 Å, where O had 1 As at 1.67 Å and 1 Al at 1.75 Å, and lies 0.7 Å off the site, and one As atom has moved 1.5 Å away from the defect's site.", "At a charge of −1 the defect can capture a hole from the valence-band top, which frees 4.02 eV. The atoms then move, by 14.3 amu^½ Å in mass-weighted distance, and give 1.11 eV to phonons, so the emission peaks at 2.92 eV. Of that relaxation, 0.32 eV is the correction for the cell's size, mostly for the ions' polarisation beyond it. The motion and its forces are only those within the cell. By the forces that set off that motion, the phonons' mean energy is 64 meV, and so the Huang–Rhys factor is 17. That makes the band 0.63 eV wide at half its height in the cold, and 0.68 eV at 300 K. The two states' parabolas cross 1.9 eV up, which is the classical barrier to capture without light. Any error in HSE06's gap passes into these energies. This capture is at the level (0/−1), 4.02 eV above the valence-band top and 2.26 eV below the conduction-band bottom. That isn't among the levels above, since the state at a charge of 0 misses being stable by 0.18 eV where it comes nearest. In that state, with one unpaired electron and 79% of the atoms' spin on one As, one O and one Cl, it has 1 Al at 2.18 Å and 1 As at 2.56 Å, where O had 1 As at 1.67 Å and 1 Al at 1.75 Å, and lies 1.0 Å off the site. Stiff modes rule the phonons' mean energy, and far softer ones the atoms' motion, so that Huang–Rhys factor can't be trusted. The hole is taken from its band's edge, though by this method it first traps itself in this crystal, by 0.84 eV, which would lower the zero-phonon line by as much. In our tests in GaN, this method's emission peaks were 0.15 to 0.9 eV too low.", "Cl₂ and O₂ are taken as no richer than at 1000 K and 1 bar, and all else is at 0 K. With the Fermi level less than 1.46 eV above the valence-band top its energy is below zero, so it would form until it had pushed the Fermi level back.", "Only the nearest neighbours are listed, so longer bonds may be left out. HSE06 often makes so wide a gap too narrow, by a few tenths of an eV or, in the widest, by over 2 eV, so levels may lie further from one edge or both than is given, and one just inside the true gap may be missed. The edges' error also passes into the formation energies of charged states, and of those with a shallow or localised carrier."]}, "run_times": {"this_property": ["Our DFT code, r²SCAN single point, 5 runs: from 6 s (18 atoms, 50 k-points) to 1.8 min (72 atoms, 1 k-point, spin-polarised) on 4 vCPUs (Intel Xeon), summing to 4.2 min.", "Our DFT code, HSE06 single point with band energies (18 atoms, 36 k-points, bands at 1 k-point): 31 s on 16 vCPUs (Intel Xeon).", "Our DFT code, r²SCAN single point with band energies (18 atoms, 72 k-points, bands at 4 k-points): 9 s on 4 vCPUs (Intel Xeon).", "Our DFT code, r²SCAN DFPT Γ-point phonons, permittivity and Born charges with their ground state (18 atoms, 50 k-points, 72-point k-mesh for the field's response in a reduced basis): 7.9 min on 16 vCPUs (Intel Xeon).", "pydefect, finite-size charge corrections, 10 runs: 2 to 3 s each on 4 vCPUs, summing to 25 s.", "Its runs, timed or not, include those on the perfect crystal, and any on an element, but not those behind its hull of competing phases."]}}